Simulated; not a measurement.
{"material": "amorphous Zn₆₄In₃₆ oxide", "nominal_atomic_percent": {"In": 16.51, "O": 54.13, "Zn": 29.36}, "how_its_cells_were_made": "The learned potential PET-MAD-S 1.6 cooled 6 melts of about 97 atoms (starting temperature 3000 to 3300 K) at 68 to 590 K/ps, with its pressure corrected to DFT's, to 45% of their starting temperature, and then to 300 K in a few ps. VASP, in r²SCAN+rVV10 without spin, then relaxed each glass's atoms and volume at 0 K. Springs kept the hot anions from pairing. So fast a quench leaves more disorder than a real glass has, and the composition may really crystallise or unmix.", "cell": "Number 5 of 6. One cell's values scatter about the glass's.", "atoms_in_the_cell": {"In": 16, "O": 52, "Zn": 28}, "structure": {"method": "A learned potential's quench, last relaxed in r²SCAN+rVV10 by our DFT code.", "cubic_cell_side_angstrom": 10.749, "positions_angstrom": {"In": [[3.11, 7.49, 5.45], [0.15, 5.7, 5.81], [0.47, 7.92, 8.3], [10.06, 3.31, 3.58], [8.3, 8.29, 6.44], [1.36, 0.79, 9.14], [5.06, 2.5, 6.32], [10.68, 8.66, 4.15], [7.29, 4.83, 0.73], [8.61, 0.17, 8.19], [10.25, 6.0, 0.79], [7.87, 0.42, 4.93], [0.28, 3.98, 8.54], [3.26, 8.79, 9.57], [8.43, 6.12, 3.68], [9.62, 1.9, 0.53]], "O": [[5.53, 3.73, 10.2], [1.19, 7.52, 6.25], [1.55, 4.47, 6.8], [5.66, 0.86, 5.19], [10.08, 0.74, 9.64], [9.23, 8.86, 8.26], [9.06, 4.8, 2.17], [0.63, 1.89, 4.65], [9.19, 4.53, 5.15], [8.63, 3.69, 8.41], [1.88, 8.07, 3.67], [7.8, 2.86, 0.55], [5.27, 1.64, 2.05], [4.94, 10.25, 10.69], [1.54, 6.37, 1.1], [6.4, 3.96, 6.46], [4.63, 7.1, 10.12], [7.63, 9.45, 3.79], [0.81, 2.01, 7.54], [3.04, 3.92, 1.85], [8.72, 1.52, 6.58], [10.51, 7.87, 10.42], [9.55, 7.51, 2.43], [9.85, 9.99, 5.55], [8.37, 6.12, 10.33], [3.49, 5.86, 4.11], [8.28, 2.12, 3.78], [2.48, 9.39, 0.67], [6.56, 6.67, 4.4], [4.21, 1.71, 8.02], [6.97, 0.9, 9.23], [3.49, 2.67, 4.95], [2.25, 7.03, 8.94], [2.94, 0.26, 2.86], [4.32, 6.39, 6.89], [0.89, 4.83, 3.92], [2.58, 1.72, 10.54], [5.95, 4.78, 2.21], [7.39, 8.81, 0.49], [7.12, 6.8, 7.47], [7.19, 9.97, 6.71], [0.31, 2.26, 1.96], [2.54, 4.36, 9.39], [10.74, 9.96, 2.47], [4.83, 8.02, 2.34], [9.47, 7.21, 5.17], [4.75, 9.22, 8.07], [10.25, 5.94, 7.92], [8.3, 0.43, 1.4], [10.72, 3.91, 10.59], [1.7, 9.69, 8.44], [4.42, 8.98, 4.94]], "Zn": [[5.26, 9.94, 6.32], [6.0, 5.77, 6.04], [6.82, 10.74, 0.28], [1.84, 2.72, 5.99], [5.42, 7.32, 8.31], [2.87, 5.97, 10.53], [8.63, 8.12, 10.03], [1.89, 6.24, 2.92], [2.88, 5.52, 7.81], [1.06, 0.77, 3.02], [5.97, 8.6, 3.84], [10.57, 0.93, 6.12], [5.16, 0.24, 8.84], [8.36, 5.62, 8.4], [4.8, 3.41, 1.34], [0.69, 8.85, 1.02], [3.61, 0.51, 0.99], [5.58, 8.24, 0.6], [4.36, 1.18, 3.75], [3.87, 2.99, 9.46], [7.12, 2.86, 9.39], [8.28, 3.41, 6.46], [1.62, 3.3, 0.77], [2.79, 4.02, 3.76], [7.17, 1.89, 2.26], [8.66, 9.36, 2.09], [5.04, 6.17, 3.05], [3.17, 9.06, 2.59]]}}, "density": {"method": "The volume that VASP's r²SCAN+rVV10 gave after the learned potential's quench.", "known_error": "It was 4% from the measured density (root mean square) in 45 oxide glasses and dense films.", "g_per_cm3": 6.02}, "thermal_conductivity": {"method": "Calculated by the harmonic theory of Allen and Feldman, in r²SCAN+rVV10 without spin, by our plane-wave PAW DFT code. That relaxed the cell's atoms again at its volume, to 0.003 eV/Å, and found its force constants by perturbation theory, at 500 eV and Γ. They were interpolated to 4×4×4 wavevectors, with the long-ranged forces of the Born charges. A mode's diffusivity sums its couplings to the others by the heat flux, and we gave that sum's delta function a Gaussian's standard deviation of 0.96 meV, which is four spacings of the lower half of the modes. The modes have Bose–Einstein statistics, and the structure is frozen at every temperature. Anharmonicity, the long free paths of sound waves, any electrons' heat and a film's interfaces are left out.", "known_error": "It usually reads low, and it failed its check on films. For about 55 bulk oxide glasses at room temperature, it gave a median 0.8 of the measured value, and 0.65 to 1.1 for eight in ten. About a quarter of those were measured as diffusivities, which we multiplied by our own heat capacities. For 19 oxide and nitride films the median was 0.8 too, but that range was 0.5 to 1.6, and it predicted the changes between one laboratory's films no better than assuming none. In–Zn and In–Ga–Zn oxides read 0.45 to 0.75, and no oxide of Hf or Zr could be checked. Other temperatures are nearly unchecked, and the cold values can be much lower still, as Si₃N₄'s was at 100 K.", "at_300_k_w_per_m_k": 0.722, "along_x_y_and_z_at_300_k_w_per_m_k": [0.748, 0.709, 0.707], "by_temperature_w_per_m_k": {"100 K": 0.436, "150 K": 0.553, "200 K": 0.632, "250 K": 0.685, "300 K": 0.722, "400 K": 0.765, "500 K": 0.788, "600 K": 0.801}}, "dielectric_response": {"method": "Perturbation theory in r²SCAN+rVV10 by our DFT code, on a shifted 2×2×2 mesh, with the ions' part from the harmonic modes at Γ. One soft mode can dominate that part in a cell.", "known_error": "These weren't themselves checked against measurements. In 356 oxide cells both constants were a median 2% above those of a method in VASP, whose static constant erred by about 25% against measured oxides. That one was 1.6 to 1.8 times too high for five of nine films with much La or Zr, and only 0.4 to 0.6 of the four highest measured constants, those of Nb₂O₅, SrTa₂O₆, LaLuO₃ and a bismuth borate.", "electronic_dielectric_constant": 4.48, "static_dielectric_constant": 22.3, "mean_born_charges_e": {"In": 3.16, "O": -2.1, "Zn": 2.1}}, "notes_on_the_results": {"remarks": ["1 of the 6 melts showed Bragg peaks at first, and ended amorphous only when cooled again, faster."]}, "run_times": ["r²SCAN+rVV10 relaxation, perturbation theory with a field and Allen–Feldman sums in our DFT code (96 atoms): 607 s on 16 vCPUs (AMD EPYC)."]}